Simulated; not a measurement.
{"formula": "KMgPuCl6", "space_group": "P-31c", "property": "magnetic ground state among collinear orders", "method": {"name": "r²SCAN+rVV10", "program": "dft", "known_error": "On compounds of Ce, Yb and the actinides in our tests, it told rightly whether a magnet has a net moment or is an antiferromagnet in 29 of 41, and gave moments to 30 of 43 that have no magnetic order."}, "notes": ["The moments are spins alone, and a site's is that within a sphere whose radius is about 0.4 of its atom's shortest bond.", "The values with spin–orbit coupling rest on a further run, with no atom moved and the spins started along c. All the others leave it out. A small change in an actinide's spin doesn't show that the coupling matters little.", "A partly filled 5f shell has several states in r²SCAN, and a calculation can end in one that is up to 0.1 eV per atom above the lowest, with another gap and another ranking of the magnetic orders.", "The moments on plutonium are the spins alone, without the orbital moment, which opposes the spin and is usually as large or larger. The real moments on plutonium, and their order, may be quite different, or they may vanish. With five 5f electrons plutonium's real moment is about 1 μB at most, and with six it is zero, so a larger spin here doesn't mean a larger real moment.", "r²SCAN puts the filled 5f levels of plutonium too high and the empty ones too low, so the real gap may be much wider than r²SCAN's, as it was by 1.5 to 2 eV in our tests of three dioxides.", "With spin–orbit coupling a gap in r²SCAN+rVV10 is usually too narrow, so it needn't be nearer the real one than the gap without."], "caution": "Some of these results are doubtful; see the notes after them.", "structure": {"cell": {"a": 6.846, "c": 12.917}, "sites": [["K", "2b", 0, 0, 0], ["Mg", "2c", "1/3", "2/3", 0.25], ["Pu", "2d", "2/3", "1/3", 0.25], ["Cl", "12i", 0.0242, 0.3799, 0.1373]], "relaxed_in": "r²SCAN+rVV10", "starting_structure": "a calculated one from the Alexandria database"}, "values": {"magnetic_order": "ferromagnetic", "kind_of_order_is_decided_in_this_method": false, "net_moment_μB_per_formula_unit": 5.0, "magnetisation_T": 0.22, "site_moments_μB": {"Pu": 4.71}, "with_spin_orbit": {"sizes_of_spin_moments_μB": {"Pu": 4.55}, "net_spin_moment_μB_per_formula_unit": 4.86}, "without_it_on_the_same_k_points": {"sizes_of_spin_moments_μB": {"Pu": 4.71}, "net_spin_moment_μB_per_formula_unit": 5.0}, "list_of_orders_from_another_structure_or_filling": [{"order": "parallel spins", "energy_meV_per_magnetic_atom": 0}, {"order": "spins opposed in none of the Pu–Pu pairs at 6.84 Å and all at 7.56 Å", "energy_meV_per_magnetic_atom": 0.0}, {"order": "spins opposed in all of the Pu–Pu pairs at 6.84 Å and all at 7.56 Å", "energy_meV_per_magnetic_atom": 0.2}, {"order": "spins opposed in all of the Pu–Pu pairs at 6.84 Å and none at 7.56 Å", "energy_meV_per_magnetic_atom": 0.2}]}, "ground_state": {"method": "r²SCAN+rVV10", "program": "dft", "energy_above_hull_meV_per_atom": 49}, "notes_on_the_results": {"notes": ["By their coarse meshes of k-points, the list's energies can be several meV off.", "The runs in the list of orders had another structure, spin state or filling of the orbitals than the ground state, so their energies don't measure the coupling of its spins.", "The lowest orders that were compared lie within 1 meV per magnetic atom of each other, so in this method the crystal would order only below about 10 K, if at all, unless other pairs of spins couple more strongly.", "The magnetic order is undecided, since the lowest states are too close to rank with confidence. One of them has opposed spins and no net moment, and the values are for another.", "This is the lowest state found from 14 collinear starts. The list's distances and energies, per Pu, are from rougher runs with fewer k-points, on one structure close to the final one. With the two compared states relaxed and with the full k-points, the best other state lies within 0.1 meV per Pu of it. The list leaves out further states, from +0.7 up.", "Parallel spins gain 275 meV per Pu on leaving the crystal's symmetry, under which the electrons share a degenerate level's orbitals equally. That comes from filling some of those orbitals rather than others, together with the distortion, and mostly from the filling if the atoms hardly move.", "Spin–orbit coupling, which the search of orders leaves out, splits an f shell's levels by itself, so the real crystal may gain nothing by distorting.", "A distortion to a lower symmetry strains the crystal by up to 0.2% and shifts atoms by up to 0.02 Å, which is averaged out in the structure that is given."]}}